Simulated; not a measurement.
{"formula": "Rb3UF7", "space_group": "Cm", "property": "relaxed structure and formation energy", "method": {"name": "r²SCAN+U (U = 1 eV on uranium)", "program": "dft", "known_error": "On oxides and halides of Ce and uranium in our tests, it missed measured formation enthalpies by 0.04 eV per atom on average."}, "notes": ["The values with spin–orbit coupling rest on a further run, with no atom moved and the spins started along c. All the others leave it out.", "The hull is built from a list of measured and predicted phases of these elements, in the same method. Most of those were relaxed by a learned potential and then loosely by DFT, which in a few left the potential's cell as it was.", "The energies of the metals with a U, and of O₂, F₂ and Cl₂, each have a shift that is fitted to measured formation enthalpies.", "In our tests on fluorides of Cr and Co, the method favoured the metal's higher valence by about 0.2 eV per metal atom, which bears on the energy above the hull.", "A label such as Rb1 counts that element's sites, in the structure's order.", "The formation energy is relative to bcc Rb, uranium's fitted energy and F₂'s fitted energy.", "Our list of phases has no other structure of this formula, so none was compared.", "The moments on uranium are the spins alone, without the orbital moment, which opposes the spin and is usually as large or larger. The real moments on uranium, and their order, may be quite different, or they may vanish.", "Uranium has no stable isotope, so this crystal is radioactive.", "The formation energy isn't corrected for spin–orbit coupling.", "In our tests on UO₂, CeO₂ and CeF₃, the gap in r²SCAN+U was about 1 to 3 eV too narrow (against the measured gaps in Chen and Kaltsoyannis, J. Phys. Chem. C 126, 11426, 2022; Lukens et al., Chemical Science, 2023; and Itoh et al., Journal of Luminescence, 2009).", "With spin–orbit coupling a gap in r²SCAN+U is usually too narrow, so it needn't be nearer the real one than the gap without.", "r²SCAN+U can choose the wrong magnetic order, or give one to a crystal that really has none."], "caution": "Some of these results are doubtful; see the notes after them.", "values": {"formation_energy_eV_per_atom": -3.496, "energy_above_hull_meV_per_atom": 16, "band_gap_eV": 2.05, "gap_is_direct": true, "least_direct_gap_eV": 2.05, "density_g_per_cm3": 4.38, "volume_Å3_per_atom": 21.6, "magnetic_order": "ferromagnetic", "kind_of_order_is_decided_in_this_method": false, "net_moment_μB_per_formula_unit": 2.0, "band_gap_with_spin_orbit_eV": 1.85, "dimensions_of_bonding": 3, "is_polar": true, "nearest_neighbours_Å": {"U–F": 2.23, "Rb–F": 2.73}, "neighbours": {"Rb1": "7 F at 2.74 to 3.12 Å", "Rb2": "7 F at 2.73 to 2.98 Å", "U": "7 F at 2.23 to 2.31 Å", "F1, F2, F3 and F5": "1 U at 2.23 to 2.31 Å and 3 Rb at 2.73 to 2.91 Å", "F4": "1 U at 2.23 Å and 3 Rb (1 at 2.86, 1 at 2.98 and 1 at 3.12 Å)"}, "lowest_mixture_of_other_formulas": [{"formula": "Rb2UF6", "space_group": "Immm", "share_of_atoms": 0.545, "formation_energy_eV_per_atom": -3.647, "structure_is_by_analogy": true}, {"formula": "Rb5UF9", "space_group": "Cmc2_1", "share_of_atoms": 0.455, "formation_energy_eV_per_atom": -3.352, "structure_is_by_analogy": true}], "energy_above_that_mixture_meV_per_atom": 16}, "structure": {"cell": {"a": 9.023, "b": 8.674, "c": 7.35, "beta": 124.29}, "sites": [["Rb", "2a", 0, 0, 0], ["Rb", "4b", 0.0048, 0.2638, 0.5189], ["U", "2a", 0.4602, 0, -0.0141], ["F", "2a", 0.1499, 0, 0.7599], ["F", "2a", 0.3653, 0, 0.2087], ["F", "2a", 0.6322, 0, 0.8559], ["F", "4b", 0.1349, 0.3193, 0.2315], ["F", "4b", 0.3736, 0.2174, 0.7832]], "relaxed_in": "r²SCAN+U (U = 1 eV on uranium)", "before_relaxation": {"source": "a calculated one from the Alexandria database", "space_group": "Cm", "cell": {"a": 8.976, "b": 9.038, "c": 7.267, "beta": 123.16}, "sites": [["Rb", "2a", 0, 0, 0], ["Rb", "4b", 0.0143, 0.2623, 0.5314], ["U", "2a", 0.47, 0, 0.0005], ["F", "2a", 0.1602, 0, 0.7566], ["F", "2a", 0.3652, 0, 0.2173], ["F", "2a", 0.6277, 0, 0.8488], ["F", "4b", 0.1546, 0.3359, 0.2549], ["F", "4b", 0.3867, 0.2189, 0.8174]]}}, "notes_on_the_results": {"notes": ["DFT reaches this structure both by itself and after a learned potential has taken the relaxation's first steps. No distortion of lower symmetry was looked for, except any that an order of spins or orbitals brings, so the crystal may be unstable against one.", "The Rb₂UF₆ in the mixture lies 8 meV per atom below a measured form, which is in space group Cmcm (COD 4031244).", "The relaxed crystal is itself among the listed phases, one from Alexandria.", "The magnetic order is undecided, since the lowest states are too close to rank with confidence.", "An order of the f orbitals strains the crystal by up to 1.2% and shifts atoms by up to 0.09 Å, which is averaged out in the structure that is given. Before that averaging, U has 7 F at 2.23 to 2.31 Å.", "Occupations of the f shells' natural orbitals, out of 1 for each spin, with U = 1 eV on uranium: U, majority 0.99 × 2, 0.10, 0.08, 0.06, 0.05, 0.04 and minority 0.09, 0.06 × 2, 0.04 × 2, 0.03, 0.02. These 5f orbitals are found without spin–orbit coupling, which would mix them, so the real states are combinations of them.", "The electrons with a U may settle in several states, and this is the lowest that a search found in this cell. The orbitals with a U have less symmetry than the starting structure, and the atoms were free to follow. An order of f orbitals can distort a crystal far more here than it really does.", "The band gap is direct, at the zone-boundary point k = (0, 0, 0.5). Both edges of the gap belong to the majority spin. The valence bands are as high at the zone-boundary point k = (1, 0, −0.5), to within 0.01 eV. The conduction bands are as low at the zone-boundary point k = (0.5, 0.5, 0), to within 0.01 eV. Here k is in the reciprocal axes of the conventional cell."]}, "run_times": {"relaxation_and_ground_state": ["The learned potential PET-OMat, first guess at the structure, which DFT may not use (11 atoms): 7 s on 4 vCPUs (Intel Xeon).", "r²SCAN+U single point, 18 runs (11 atoms): from 16 s (36 k-points, light settings) to 2.3 min (45 k-points, spin-polarised) on 4 vCPUs, summing to 19 min.", "r²SCAN+U single point, 9 runs (22 atoms, spin-polarised): from 21 s (18 k-points, light settings) to 3.3 min (90 k-points) on 16 vCPUs (Intel Xeon), summing to 11 min.", "r²SCAN+U search for the lowest filling of the orbitals, 5 runs (11 atoms, 12 k-points, spin-polarised, light settings): 46 s to 2.0 min each on 4 vCPUs (Intel Xeon), summing to 6.4 min.", "r²SCAN+U relaxation, 6 runs (11 atoms, spin-polarised): from 30 s (36 k-points, 2 steps) to 3.5 min (45 k-points, 8 steps) on 16 vCPUs, summing to 13 min.", "r²SCAN+U single point with band energies, 2 runs (11 atoms, 180 k-points, spin-polarised): 73 s (bands at 67 k-points) and 2.0 min (bands at 198 k-points) on 16 vCPUs (Intel Xeon).", "r²SCAN+U single point with band energies (11 atoms, 36 k-points, bands at 17 k-points, spin-polarised): 1.7 min on 4 vCPUs (Intel Xeon).", "r²SCAN+U+SOC single point with band energies, 2 runs (11 atoms, 36 k-points): 2.9 min (bands at 17 k-points) and 14 min (with a search for the band edges over many further k-points) on 16 vCPUs (Intel Xeon).", "Together these used 14 vCPU-hours."]}}